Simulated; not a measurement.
{"formula": "Fe4As5O13", "space_group": "P-1", "property": "refractive index and optical absorption", "method": {"name": "r²SCAN+U by independent particles, moved to HSE06's gap, without excitons, local fields, phonons or spin–orbit coupling", "program": "dft", "known_error": "We have no test on magnets, and in our tests on 54 other crystals with direct gaps over 1.2 eV, it missed the refractive index measured below the gap by 3% on average."}, "notes": ["Those differ slightly, which adds to the error of any difference between the runs, and can by itself fail a check.", "In a magnet one shift for all transitions is crude, and those within an ion's own shell, which colour many such crystals, are missing.", "The onsets share the error of HSE06's gap. In our tests on 44 magnetic insulators of 3d metals, HSE06 missed the measured gap, mostly an edge of absorption, by 0.7 eV on average, and was usually too wide.", "Coordinates of k are in the reciprocal axes of the conventional cell.", "The remaining notes are on the crystal's structure and ground state.", "In our tests on oxides, the gap in r²SCAN with a U missed measured ones by 0.5 eV on average, and was about as often too wide as too narrow.", "r²SCAN+U can choose the wrong magnetic order, or give one to a crystal that really has none."], "caution": "Some of these results are doubtful; see the notes after them.", "values": {"refractive_index_at_long_wavelengths": 2.11, "electronic_permittivity": 4.44, "refractive_index_at_589_nm": 2.23, "refractive_index_at_589_nm_by_polarisation": {"at 26° from a": 2.2, "at 36° from c": 2.24, "at 50° from b": 2.27}, "birefringence_at_long_wavelengths": 0.072, "birefringence_at_589_nm": 0.069, "abbe_number": null, "onset_of_direct_absorption_at_1_per_μm_eV": 1.65, "onset_above_band_gap_eV": 0.04, "onset_of_direct_absorption_at_10_per_μm_eV": 3.37, "direct_absorption_at_589_nm_per_μm": 0.61, "efficiency_of_an_ideal_solar_cell_0.5_μm_thick_by_direct_absorption_percent": 16.7}, "structure": {"cell": {"a": 9.02, "b": 9.176, "c": 9.186, "alpha": 94.14, "beta": 115.94, "gamma": 112.76}, "sites": [["Fe", "1a", 0, 0, 0], ["Fe", "1b", 0, 0, 0.5], ["Fe", "2i", 0.2669, 0.2016, 0.3827], ["Fe", "2i", 0.3494, 0.3835, 0.8035], ["Fe", "2i", 0.4688, 0.218, 0.106], ["As", "2i", 0.1007, 0.7962, 0.3008], ["As", "2i", 0.1609, 0.8379, 0.8317], ["As", "2i", 0.2138, 0.4303, 0.0968], ["As", "2i", 0.2962, 0.5506, 0.5399], ["As", "2i", 0.4681, 0.0964, 0.7383], ["O", "2i", 0.0052, 0.1493, 0.3546], ["O", "2i", 0.0186, 0.3665, 0.8914], ["O", "2i", 0.0936, 0.2059, 0.6855], ["O", "2i", 0.1399, 0.9697, 0.2219], ["O", "2i", 0.1435, 0.2388, 0.1479], ["O", "2i", 0.2186, 0.0207, 0.9709], ["O", "2i", 0.2632, 0.0658, 0.5514], ["O", "2i", 0.2923, 0.5656, 0.7341], ["O", "2i", 0.3658, 0.9177, 0.8006], ["O", "2i", 0.3724, 0.4105, 0.0378], ["O", "2i", 0.376, 0.3964, 0.5818], ["O", "2i", 0.4739, 0.2441, 0.8761], ["O", "2i", 0.4908, 0.2651, 0.3709]], "relaxed_in": "r²SCAN+U (U = 2.5 eV on Fe)", "starting_structure": "a measured one from the Crystallography Open Database"}, "ground_state": {"method": "r²SCAN+U", "program": "dft", "energy_above_hull_meV_per_atom": 0, "magnetic_order": "ferrimagnetic", "kind_of_order_is_decided_in_this_method": false}, "notes_on_the_results": {"notes": ["Every transition is moved up by 0.44 eV, which makes the least direct gap 1.63 eV, as in HSE06. That is also its band gap, to within 0.02 eV.", "The transition across r²SCAN+U's least direct gap, at the zone-boundary point k = (0, 0.5, 0), is forbidden or nearly so: its Kane energy 2|p|²/m is under 0.01 eV. The first transition at that point whose mean Kane energy is 1 eV or more lies 2.68 eV higher.", "Some polarisation reaches 1 per μm at 1.63 eV, but from 2.16 to 2.32 eV none does, and only at 2.54 eV do they all. The first polarisation lies at 29° from c and the last at 50° from c, 78° apart. In between, the strongest absorption falls back to 0.01 per μm, at 2.25 eV.", "Up to 9 eV, the mean ε₂, smoothed, has peaks of 4.0 at 5.7 eV and 3.9 at 6.8 eV.", "Light of 589 nm lies above the direct gap, so the index there is the real part of a complex one, which we haven't tested and which can change fast with the wavelength. The mean index rises by 0.1956 from 656 to 486 nm, for an Abbe number of 6.3, which doesn't count, since the crystal absorbs at or near those wavelengths.", "Sunlight (AM1.5G) offers 25.0 mA/cm² above the band gap of 1.62 eV, of which a film 500 nm thick on a mirror, with no reflection at its front, absorbs 14.0. With only the radiative loss of a perfect absorber with that gap, a film's efficiency would be 16.7%.", "A weaker band lies below the main absorption, and the onset at 1 per μm may be either's.", "The remaining notes are on the crystal's structure and ground state.", "The magnetic order is undecided, since the lowest states are too close to rank with confidence."]}, "run_times": {"this_property": ["HSE06 single point with band energies (44 atoms, 18 k-points, bands at 6 k-points, spin-polarised): 3.3 min on 32 vCPUs (AMD EPYC).", "PBEsol+U single point, 2 runs (44 atoms, 8 k-points, spin-polarised): 35 s to 1.9 min each on 4 vCPUs (Intel Xeon).", "PBEsol+U search for the lowest filling of the orbitals (44 atoms, 8 k-points, spin-polarised, light settings): 61 s on 16 vCPUs (AMD EPYC).", "HSE06 single point with band energies (44 atoms, 18 k-points, bands at 6 k-points, spin-polarised): 18 min on 32 vCPUs (AMD EPYC).", "r²SCAN+U single point with independent-particle optics, 2 runs (44 atoms, 4×4×4 k-mesh, spin-polarised): 5.7 min (1 k-point for the optics, 96 empty bands) and 55 min (170 empty bands) on 16 vCPUs (AMD EPYC).", "Together these used 28 vCPU-hours."]}}